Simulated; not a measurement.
{"series": "on hydroxylated β-Ga₂O₃(010), with 5.8 terminal OH and 5.8 bridging OH per nm²: H₂O replaces one Me of grafted GaMe₃", "what_changes": "the number of ligands lost to the surface before", "about": "These values are gathered from the members' own records, and the series may have further members that aren't given here. A pair of members is compared in the methods that have both. The methods disagree on it if two put it in opposite orders, each by more than any stated margin, and it's otherwise too close to tell if one is within that margin. Signs are counted likewise. A percentage is null where the mean size is within the margin. Agreement between methods doesn't show that they're right.", "quantities": [{"quantity": "the barrier from the lowest earlier minimum on the surface to the saddle, in eV", "methods_and_checks": ["Plane-wave PAW DFT on slabs in the DFT code, with no zero-point terms. A learned potential proposed the structures, r²SCAN+rVV10 converged them, and any other method is a single point on those. This sort of step missed our check against measurements. Against 4 measured apparent activation energies, of silanes with silica's OH and of water with Al–CH₃, with zero-point terms added, r²SCAN+rVV10 was off by 0.27 eV on average (31% of their mean size), and too low in 2. On the same structures the error was 0.26 eV (30%) in HSE06-D3(BJ), 0.28 eV (33%) in rev-vdW-DF2, 0.48 eV (56%) in RPBE. Of 5 differences over 0.3 eV between those cases, r²SCAN+rVV10 had the right sign in 3, and was off by 0.45 eV (55%) on average. One reference was measured in supercritical CO₂, and one is our slope through two measured rates. No barrier of a metal precursor, or on a nitride, was checked. As a rough test of energies, one molecule's ligand exchanges in r²SCAN+rVV10 released this share of a whole cycle's measured heat, which includes the film's condensation: 72% for Al₂O₃. RPBE has no dispersion term, so can put a state that dispersion binds, as it does a large adsorbed molecule, far too high. The methods' agreement is therefore also counted without it."], "members": [{"member": "1", "r²SCAN+rVV10": 0.9, "HSE06-D3(BJ)": 0.95, "rev-vdW-DF2": 0.87, "RPBE": 0.8, "ωB97M-V": 1.02}, {"member": "2", "note": "Its own record lists a doubt. It counts from the gas bound at another site.", "r²SCAN+rVV10": 1.48, "HSE06-D3(BJ)": 1.56, "rev-vdW-DF2": 1.48, "RPBE": 1.46, "ωB97M-V": 1.62}], "agreement": {"margin": 0.03, "all methods but RPBE": {"on_each_member's_sign": {"agree": 2, "disagree": 0}, "on_each_pair's_order": {"agree": 1, "disagree": 0}}, "all methods": {"on_each_member's_sign": {"agree": 2, "disagree": 0}, "on_each_pair's_order": {"agree": 1, "disagree": 0}}, "HSE06-D3(BJ) against r²SCAN+rVV10": {"on_each_member's_sign": {"agree": 2, "disagree": 0}, "on_each_pair's_order": {"agree": 1, "disagree": 0}, "mean_difference": 0.065, "mean_absolute_difference_as_percent_of_the_mean_size": 5.5, "mean_absolute_difference_in_changes_between_members_as_percent_of_their_mean_size": 5.2}, "rev-vdW-DF2 against r²SCAN+rVV10": {"on_each_member's_sign": {"agree": 2, "disagree": 0}, "on_each_pair's_order": {"agree": 1, "disagree": 0}, "mean_difference": -0.015, "mean_absolute_difference_as_percent_of_the_mean_size": 1.3, "mean_absolute_difference_in_changes_between_members_as_percent_of_their_mean_size": 5.2}, "ωB97M-V against r²SCAN+rVV10": {"on_each_member's_sign": {"agree": 2, "disagree": 0}, "on_each_pair's_order": {"agree": 1, "disagree": 0}, "mean_difference": 0.13, "mean_absolute_difference_as_percent_of_the_mean_size": 10.9, "mean_absolute_difference_in_changes_between_members_as_percent_of_their_mean_size": 3.4}, "RPBE against r²SCAN+rVV10": {"on_each_member's_sign": {"agree": 2, "disagree": 0}, "on_each_pair's_order": {"agree": 1, "disagree": 0}, "mean_difference": -0.06, "mean_absolute_difference_as_percent_of_the_mean_size": 5.0, "mean_absolute_difference_in_changes_between_members_as_percent_of_their_mean_size": 13.8}}}, {"quantity": "the largest rise on the whole way from the reactants to the products, any desorption included, in eV", "methods_and_checks": ["Plane-wave PAW DFT on slabs in the DFT code, with no zero-point terms. A learned potential proposed the structures, r²SCAN+rVV10 converged them, and any other method is a single point on those. This sort of step missed our check against measurements. Against 4 measured apparent activation energies, of silanes with silica's OH and of water with Al–CH₃, with zero-point terms added, r²SCAN+rVV10 was off by 0.27 eV on average (31% of their mean size), and too low in 2. On the same structures the error was 0.26 eV (30%) in HSE06-D3(BJ), 0.28 eV (33%) in rev-vdW-DF2, 0.48 eV (56%) in RPBE. Of 5 differences over 0.3 eV between those cases, r²SCAN+rVV10 had the right sign in 3, and was off by 0.45 eV (55%) on average. One reference was measured in supercritical CO₂, and one is our slope through two measured rates. No barrier of a metal precursor, or on a nitride, was checked. As a rough test of energies, one molecule's ligand exchanges in r²SCAN+rVV10 released this share of a whole cycle's measured heat, which includes the film's condensation: 72% for Al₂O₃. RPBE has no dispersion term, so can put a state that dispersion binds, as it does a large adsorbed molecule, far too high. The methods' agreement is therefore also counted without it."], "members": [{"member": "1", "r²SCAN+rVV10": 0.9, "HSE06-D3(BJ)": 0.95, "rev-vdW-DF2": 0.87, "RPBE": 0.8, "ωB97M-V": 1.02}, {"member": "2", "note": "Its own record lists a doubt. It counts from the gas bound at another site.", "r²SCAN+rVV10": 1.48, "HSE06-D3(BJ)": 1.56, "rev-vdW-DF2": 1.48, "RPBE": 1.46, "ωB97M-V": 1.62}], "agreement": {"margin": 0.03, "all methods but RPBE": {"on_each_member's_sign": {"agree": 2, "disagree": 0}, "on_each_pair's_order": {"agree": 1, "disagree": 0}}, "all methods": {"on_each_member's_sign": {"agree": 2, "disagree": 0}, "on_each_pair's_order": {"agree": 1, "disagree": 0}}, "HSE06-D3(BJ) against r²SCAN+rVV10": {"on_each_member's_sign": {"agree": 2, "disagree": 0}, "on_each_pair's_order": {"agree": 1, "disagree": 0}, "mean_difference": 0.065, "mean_absolute_difference_as_percent_of_the_mean_size": 5.5, "mean_absolute_difference_in_changes_between_members_as_percent_of_their_mean_size": 5.2}, "rev-vdW-DF2 against r²SCAN+rVV10": {"on_each_member's_sign": {"agree": 2, "disagree": 0}, "on_each_pair's_order": {"agree": 1, "disagree": 0}, "mean_difference": -0.015, "mean_absolute_difference_as_percent_of_the_mean_size": 1.3, "mean_absolute_difference_in_changes_between_members_as_percent_of_their_mean_size": 5.2}, "ωB97M-V against r²SCAN+rVV10": {"on_each_member's_sign": {"agree": 2, "disagree": 0}, "on_each_pair's_order": {"agree": 1, "disagree": 0}, "mean_difference": 0.13, "mean_absolute_difference_as_percent_of_the_mean_size": 10.9, "mean_absolute_difference_in_changes_between_members_as_percent_of_their_mean_size": 3.4}, "RPBE against r²SCAN+rVV10": {"on_each_member's_sign": {"agree": 2, "disagree": 0}, "on_each_pair's_order": {"agree": 1, "disagree": 0}, "mean_difference": -0.06, "mean_absolute_difference_as_percent_of_the_mean_size": 5.0, "mean_absolute_difference_in_changes_between_members_as_percent_of_their_mean_size": 13.8}}}, {"quantity": "the saddle's energy from the gas, in eV", "methods_and_checks": ["Plane-wave PAW DFT on slabs in the DFT code, with no zero-point terms. A learned potential proposed the structures, r²SCAN+rVV10 converged them, and any other method is a single point on those. This sort of step missed our check against measurements. Against 4 measured apparent activation energies, of silanes with silica's OH and of water with Al–CH₃, with zero-point terms added, r²SCAN+rVV10 was off by 0.27 eV on average (31% of their mean size), and too low in 2. On the same structures the error was 0.26 eV (30%) in HSE06-D3(BJ), 0.28 eV (33%) in rev-vdW-DF2, 0.48 eV (56%) in RPBE. Of 5 differences over 0.3 eV between those cases, r²SCAN+rVV10 had the right sign in 3, and was off by 0.45 eV (55%) on average. One reference was measured in supercritical CO₂, and one is our slope through two measured rates. No barrier of a metal precursor, or on a nitride, was checked. As a rough test of energies, one molecule's ligand exchanges in r²SCAN+rVV10 released this share of a whole cycle's measured heat, which includes the film's condensation: 72% for Al₂O₃. RPBE has no dispersion term, so can put a state that dispersion binds, as it does a large adsorbed molecule, far too high. The methods' agreement is therefore also counted without it."], "members": [{"member": "1", "r²SCAN+rVV10": -0.07, "HSE06-D3(BJ)": 0.18, "rev-vdW-DF2": 0.11, "RPBE": 0.73, "ωB97M-V": 0.17}, {"member": "2", "note": "Its own record lists a doubt.", "r²SCAN+rVV10": 0.26, "HSE06-D3(BJ)": 0.51, "rev-vdW-DF2": 0.48, "RPBE": 1.08, "ωB97M-V": 0.49}], "agreement": {"margin": 0.03, "all methods but RPBE": {"on_each_member's_sign": {"agree": 1, "disagree": 1}, "on_each_pair's_order": {"agree": 1, "disagree": 0}}, "all methods": {"on_each_member's_sign": {"agree": 1, "disagree": 1}, "on_each_pair's_order": {"agree": 1, "disagree": 0}}, "HSE06-D3(BJ) against r²SCAN+rVV10": {"on_each_member's_sign": {"agree": 1, "disagree": 1}, "on_each_pair's_order": {"agree": 1, "disagree": 0}, "mean_difference": 0.25, "mean_absolute_difference_as_percent_of_the_mean_size": 151.5, "mean_absolute_difference_in_changes_between_members_as_percent_of_their_mean_size": 0.0}, "rev-vdW-DF2 against r²SCAN+rVV10": {"on_each_member's_sign": {"agree": 1, "disagree": 1}, "on_each_pair's_order": {"agree": 1, "disagree": 0}, "mean_difference": 0.2, "mean_absolute_difference_as_percent_of_the_mean_size": 121.2, "mean_absolute_difference_in_changes_between_members_as_percent_of_their_mean_size": 12.1}, "ωB97M-V against r²SCAN+rVV10": {"on_each_member's_sign": {"agree": 1, "disagree": 1}, "on_each_pair's_order": {"agree": 1, "disagree": 0}, "mean_difference": 0.235, "mean_absolute_difference_as_percent_of_the_mean_size": 142.4, "mean_absolute_difference_in_changes_between_members_as_percent_of_their_mean_size": 3.0}, "RPBE against r²SCAN+rVV10": {"on_each_member's_sign": {"agree": 1, "disagree": 1}, "on_each_pair's_order": {"agree": 1, "disagree": 0}, "mean_difference": 0.81, "mean_absolute_difference_as_percent_of_the_mean_size": 490.9, "mean_absolute_difference_in_changes_between_members_as_percent_of_their_mean_size": 6.1}}}, {"quantity": "the adsorption energy, in eV", "methods_and_checks": ["Plane-wave PAW DFT on slabs in the DFT code, with no zero-point terms. A learned potential proposed the structures, r²SCAN+rVV10 converged them, and any other method is a single point on those. This sort of step missed our check against measurements. Against 4 measured apparent activation energies, of silanes with silica's OH and of water with Al–CH₃, with zero-point terms added, r²SCAN+rVV10 was off by 0.27 eV on average (31% of their mean size), and too low in 2. On the same structures the error was 0.26 eV (30%) in HSE06-D3(BJ), 0.28 eV (33%) in rev-vdW-DF2, 0.48 eV (56%) in RPBE. Of 5 differences over 0.3 eV between those cases, r²SCAN+rVV10 had the right sign in 3, and was off by 0.45 eV (55%) on average. One reference was measured in supercritical CO₂, and one is our slope through two measured rates. No barrier of a metal precursor, or on a nitride, was checked. As a rough test of energies, one molecule's ligand exchanges in r²SCAN+rVV10 released this share of a whole cycle's measured heat, which includes the film's condensation: 72% for Al₂O₃. RPBE has no dispersion term, so can put a state that dispersion binds, as it does a large adsorbed molecule, far too high. The methods' agreement is therefore also counted without it."], "members": [{"member": "1", "r²SCAN+rVV10": -0.97, "HSE06-D3(BJ)": -0.77, "rev-vdW-DF2": -0.76, "RPBE": -0.07, "ωB97M-V": -0.85}, {"member": "2", "note": "Its own record lists a doubt.", "r²SCAN+rVV10": -1.21, "HSE06-D3(BJ)": -1.05, "rev-vdW-DF2": -1.0, "RPBE": -0.38, "ωB97M-V": -1.13}], "agreement": {"margin": 0.03, "all methods but RPBE": {"on_each_member's_sign": {"agree": 2, "disagree": 0}, "on_each_pair's_order": {"agree": 1, "disagree": 0}}, "all methods": {"on_each_member's_sign": {"agree": 2, "disagree": 0}, "on_each_pair's_order": {"agree": 1, "disagree": 0}}, "HSE06-D3(BJ) against r²SCAN+rVV10": {"on_each_member's_sign": {"agree": 2, "disagree": 0}, "on_each_pair's_order": {"agree": 1, "disagree": 0}, "mean_difference": 0.18, "mean_absolute_difference_as_percent_of_the_mean_size": 16.5, "mean_absolute_difference_in_changes_between_members_as_percent_of_their_mean_size": 16.7}, "rev-vdW-DF2 against r²SCAN+rVV10": {"on_each_member's_sign": {"agree": 2, "disagree": 0}, "on_each_pair's_order": {"agree": 1, "disagree": 0}, "mean_difference": 0.21, "mean_absolute_difference_as_percent_of_the_mean_size": 19.3, "mean_absolute_difference_in_changes_between_members_as_percent_of_their_mean_size": 0.0}, "ωB97M-V against r²SCAN+rVV10": {"on_each_member's_sign": {"agree": 2, "disagree": 0}, "on_each_pair's_order": {"agree": 1, "disagree": 0}, "mean_difference": 0.1, "mean_absolute_difference_as_percent_of_the_mean_size": 9.2, "mean_absolute_difference_in_changes_between_members_as_percent_of_their_mean_size": 16.7}, "RPBE against r²SCAN+rVV10": {"on_each_member's_sign": {"agree": 2, "disagree": 0}, "on_each_pair's_order": {"agree": 1, "disagree": 0}, "mean_difference": 0.865, "mean_absolute_difference_as_percent_of_the_mean_size": 79.4, "mean_absolute_difference_in_changes_between_members_as_percent_of_their_mean_size": 29.2}}}, {"quantity": "the reaction energy, in eV", "methods_and_checks": ["Plane-wave PAW DFT on slabs in the DFT code, with no zero-point terms. A learned potential proposed the structures, r²SCAN+rVV10 converged them, and any other method is a single point on those. This sort of step missed our check against measurements. Against 4 measured apparent activation energies, of silanes with silica's OH and of water with Al–CH₃, with zero-point terms added, r²SCAN+rVV10 was off by 0.27 eV on average (31% of their mean size), and too low in 2. On the same structures the error was 0.26 eV (30%) in HSE06-D3(BJ), 0.28 eV (33%) in rev-vdW-DF2, 0.48 eV (56%) in RPBE. Of 5 differences over 0.3 eV between those cases, r²SCAN+rVV10 had the right sign in 3, and was off by 0.45 eV (55%) on average. One reference was measured in supercritical CO₂, and one is our slope through two measured rates. No barrier of a metal precursor, or on a nitride, was checked. As a rough test of energies, one molecule's ligand exchanges in r²SCAN+rVV10 released this share of a whole cycle's measured heat, which includes the film's condensation: 72% for Al₂O₃. RPBE has no dispersion term, so can put a state that dispersion binds, as it does a large adsorbed molecule, far too high. The methods' agreement is therefore also counted without it."], "members": [{"member": "1", "r²SCAN+rVV10": -1.77, "HSE06-D3(BJ)": -1.6, "rev-vdW-DF2": -1.6, "RPBE": -1.63, "ωB97M-V": -1.72}, {"member": "2", "note": "Its own record lists a doubt.", "r²SCAN+rVV10": -0.86, "HSE06-D3(BJ)": -0.76, "rev-vdW-DF2": -0.74, "RPBE": -0.8, "ωB97M-V": -0.81}], "agreement": {"margin": 0.03, "all methods but RPBE": {"on_each_member's_sign": {"agree": 2, "disagree": 0}, "on_each_pair's_order": {"agree": 1, "disagree": 0}}, "all methods": {"on_each_member's_sign": {"agree": 2, "disagree": 0}, "on_each_pair's_order": {"agree": 1, "disagree": 0}}, "HSE06-D3(BJ) against r²SCAN+rVV10": {"on_each_member's_sign": {"agree": 2, "disagree": 0}, "on_each_pair's_order": {"agree": 1, "disagree": 0}, "mean_difference": 0.135, "mean_absolute_difference_as_percent_of_the_mean_size": 10.3, "mean_absolute_difference_in_changes_between_members_as_percent_of_their_mean_size": 7.7}, "rev-vdW-DF2 against r²SCAN+rVV10": {"on_each_member's_sign": {"agree": 2, "disagree": 0}, "on_each_pair's_order": {"agree": 1, "disagree": 0}, "mean_difference": 0.145, "mean_absolute_difference_as_percent_of_the_mean_size": 11.0, "mean_absolute_difference_in_changes_between_members_as_percent_of_their_mean_size": 5.5}, "ωB97M-V against r²SCAN+rVV10": {"on_each_member's_sign": {"agree": 2, "disagree": 0}, "on_each_pair's_order": {"agree": 1, "disagree": 0}, "mean_difference": 0.05, "mean_absolute_difference_as_percent_of_the_mean_size": 3.8, "mean_absolute_difference_in_changes_between_members_as_percent_of_their_mean_size": 0.0}, "RPBE against r²SCAN+rVV10": {"on_each_member's_sign": {"agree": 2, "disagree": 0}, "on_each_pair's_order": {"agree": 1, "disagree": 0}, "mean_difference": 0.1, "mean_absolute_difference_as_percent_of_the_mean_size": 7.6, "mean_absolute_difference_in_changes_between_members_as_percent_of_their_mean_size": 8.8}}}]}